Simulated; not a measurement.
{"formula": "CuGaSeS", "space_group": "I2_12_12_1", "property": "point defect", "of": {"defect": "Fe on Cu's site"}, "method": {"name": "HSE06 supercell at one k-point, with the atoms held where r²SCAN left them after a search in PBEsol, and corrected for its size", "program": "VASP 6.6.1, with our DFT code for the band gap and the permittivities, and pydefect 0.10.1 for the correction", "known_error": "Twelve levels of V to Ni in five semiconductors, none an oxide or halide, lay 0.2 eV too near the valence band on average and up to 0.75."}, "notes": ["Charges from +3 to −3 were calculated, in a supercell of 48 atoms whose images lie 10.2 Å apart. There, at one mean-value k-point, away from Γ, VASP relaxed 37 defect structures with PBEsol, and then, with r²SCAN, the best at each charge that the defect held. A relaxation stops, often at its first step in the second functional, once it is predicted to gain under 4 meV more in the first or 8 meV in the second, and that gain is counted. One that runs out of steps may have up to 50 meV left. The size correction (after Kumagai and Oba) uses a static permittivity of 10.4 to 11.2 by axis.", "Where Fe has a partly filled d or f shell, its levels are less sure, since its structures and spins come from semilocal functionals, and a hybrid too can misplace such a shell.", "Only the nearest neighbours are listed, so longer bonds may be left out.", "The remaining notes are on the crystal's structure and ground state.", "r²SCAN puts Cu's and Ag's filled d levels too high, so such a compound's gap is typically 0.6 to 1.1 eV too narrow, and can close."], "values": {"host_band_gap_eV": 1.74, "stable_charges": [1, 0], "transition_levels": [{"charges": "+1/0", "above_valence_band_eV": 1.23, "below_conduction_band_eV": 0.51}]}, "structure": {"cell": {"a": 5.437, "b": 5.477, "c": 10.821}, "sites": [["Cu", "4c", 0, 0.25, 0.1101], ["Ga", "4c", 0, 0.25, 0.6216], ["Se", "4a", 0.7593, 0, 0.25], ["S", "4b", 0.25, 0.9949, 0]], "relaxed_in": "r²SCAN", "starting_structure": "a calculated one from the Materials Project"}, "ground_state": {"method": "r²SCAN", "program": "our DFT code", "energy_above_hull_meV_per_atom": 8, "magnetic_order": "none"}, "notes_on_the_results": {"notes": ["VASP then ran HSE06 on three of the defect's structures and on the perfect cell, with the atoms held. Those are the states that were stable in r²SCAN or might become so, with any other spin that lay lowest in PBEsol but that neither of the two could hold, and the hybrid hasn't tested any other charge. The valence-band top is the perfect cell's highest level, moved by r²SCAN's step from its k-point to the true top, and the gap of 1.7 eV is HSE06's by our DFT code.", "As the Fermi level rises through the gap, the defect's charge goes from +1 to 0. (+1/0) lies 1.23 eV above the valence-band top and 0.51 eV below the conduction-band bottom. No negative state was found to be stable in the gap.", "Counting from the valence-band top, the study from r²SCAN's energies, in the same gap, has (+1/0) at 1.03 eV.", "At a charge of +1, with four unpaired electrons and 94% of the atoms' spin on one Fe, it has 2 S at 2.34 Å and 2 Se at 2.46 Å, where Cu had 2 S at 2.28 Å and 2 Se at 2.42 Å. At a charge of 0, with three unpaired electrons and 98% of the atoms' spin on one Fe, it has 2 S at 2.30 Å and 2 Se at 2.42 Å, where Cu had 2 S at 2.28 Å and 2 Se at 2.42 Å.", "In HSE06 some of the charge is in a band at a charge of +3, so that state is left out."]}, "run_times": {"this_property": ["Our DFT code, r²SCAN single point (8 atoms, 72 k-points): 7 s on 4 vCPUs (Intel Xeon 6975P-C).", "Our DFT code, HSE06 single point with band energies (8 atoms, 5×5×5 k-mesh, bands at 1 k-point): 80 s on 16 vCPUs (AMD EPYC).", "Our DFT code, r²SCAN single point with band energies (8 atoms, 128 k-points, bands at 4 k-points): 19 s on 4 vCPUs (AMD EPYC).", "Our DFT code, r²SCAN DFPT Γ-point phonons, permittivity and Born charges with their ground state (8 atoms, 128 k-points, 10×10×10 k-mesh for the density and further k-points of its own for the field's response): 81 s on 16 vCPUs (AMD EPYC).", "pydefect, finite-size charge corrections, 42 runs: 2 to 3 s each on 4 vCPUs, summing to 95 s.", "Its runs, timed or not, include those on the perfect crystal, and the semilocal search for the defect's structures."]}}